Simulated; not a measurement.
{"formula": "Ba4Ag3Ge20", "space_group": "Pm-3n", "property": "sound speeds, the Debye temperature, and rough estimates of the thermal conductivity", "method": {"name": "Christoffel's equation for sound, starting from the crystal as relaxed in r²SCAN+D3", "program": "dft", "run_in": "r²SCAN+D3", "by_quantity": ["Debye temperature, longitudinal speed of sound, transverse speed of sound: r²SCAN+D3, from the elastic constants"], "in_general": "The elastic constants, from strained cells in the ground state's own method, give the speeds and the Debye temperature. Cahill's model gives the conductivity of a glass, and Slack's formula a rough one for the crystal, with no scattering calculated and the anharmonicity guessed from Poisson's ratio. In our test on 51 measured crystals, with r²SCAN's elastic constants, Slack's was typically off by a factor of 2.6, either way. The ground state's own program gives the stresses. Our own scripts fit the elastic constants to them, and apply the published formulas."}, "caution": "Some of these results are doubtful; see the notes after them.", "structure": {"cell": {"a": 10.816}, "sites": [["Ba", "2a", 0, 0, 0], ["Ba", "6c", 0.25, 0, 0.5], ["Ag", "6d", 0.25, 0.5, 0], ["Ge", "16i", 0.1831, 0.1831, 0.1831], ["Ge", "24k", 0, 0.1153, 0.307]], "relaxed_in": "r²SCAN+D3", "starting_structure": "a calculated one from the Materials Project"}, "values": {"longitudinal_sound_speed_of_a_polycrystal_in_km/s": 4.06, "shear_sound_speed_of_a_polycrystal_in_km/s": 2.14, "Debye_mean_of_the_sound_speeds_in_km/s": 2.39, "highest_sound_speed_in_any_direction_in_km/s": 4.19, "lowest_sound_speed_in_any_direction_in_km/s": 1.9, "acoustic_impedance_of_a_polycrystal_in_MRayl": 24.8, "Debye_temperature_from_the_elastic_constants_in_K": 248, "least_lattice_thermal_conductivity_at_300_K_by_Cahill's_model_in_W/(m_K)": 0.54, "lattice_thermal_conductivity_at_300_K_by_Slack's_formula_in_W/(m_K)": null}, "notes_on_the_results": {"notes": ["Sound, from the elastic constants by the DFT code's r²SCAN+D3: in a polycrystal 4.06 km/s lengthwise and 2.14 in shear, from a bulk modulus of 63.4 GPa, a shear modulus of 27.9 GPa and a density of 6.10 g/cm³. Its acoustic impedance is 24.8 MRayl.", "The three waves' speeds in km/s are 3.90, 2.31 and 2.31 along a. Over all directions they range from 1.90 to 4.19.", "Debye temperature: 248 K, from a mean speed of 2.39 km/s, which is over the single crystal's directions and weights the slowest waves most.", "Cahill's model gives 0.54 W/(m K) at 300 K for the conductivity that its lattice would have as a glass, which is roughly the least that it could have.", "In r²SCAN+D3 it is a metal, whose electrons carry and scatter heat, so Slack's estimate is left out.", "A strain moves atoms by up to 0.10 Å, so a constant may depend on the strain's size."]}, "run_times": {"this_calculation": ["r²SCAN+D3 relaxation in a fixed cell for the elastic constants, 2 runs (54 atoms, 7×7×7 k-mesh): 36 min (7 steps) and 40 min (8 steps) on 32 vCPUs (Intel Xeon).", "r²SCAN+D3 relaxation in a fixed cell for the elastic constants, 5 runs (54 atoms, 7×7×7 k-mesh): from 3.2 min (2 steps) to 2.5 h (7 steps) on 16 vCPUs, summing to 3.9 h.", "r²SCAN+D3 single point for the elastic constants (54 atoms, 7×7×7 k-mesh): 1.8 min on 16 vCPUs (Intel Xeon).", "Together these used 103 vCPU-hours."]}}